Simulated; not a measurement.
{"series": "Capture at the levels of Sn_Ga–N_i in wurtzite GaN", "what_changes": "the charge", "about": "These values are gathered from the members' own records, and the series may have further members that aren't given here. A pair of members is compared in the methods that have both. The methods disagree on it if two put it in opposite orders, each by more than any stated margin, and it's otherwise too close to tell if one is within that margin. Signs are counted likewise. A percentage is null where the mean size is within the margin. Agreement between methods doesn't show that they're right.", "quantities": [{"quantity": "the level above the valence band, in eV", "methods_and_checks": ["DFT, in supercells of 120 to 224 sites, with the screened hybrid HSE06, r²SCAN with 1/ε∞ of exact exchange (DD-r²SCAN), the middle-range hybrid HISS and plain r²SCAN. Each has its own band edges and its own curves, along the line between the two charges' minima. A small v is a vacancy. HSE06's levels passed their lab check, missing 55 measured ones, mostly in Si, Ge and GaN, by 0.13 eV on average (10% of the gap), while HISS's and r²SCAN's failed it. HSE06's differences within a host missed by 0.14 eV, nearly their own mean size, its only three in oxides were about 0.4 eV too shallow, and no gate oxide or silicon nitride was checked."], "members": [{"member": "(+2/+1)", "note": "Its own record has further notes.", "HSE06": 1.06, "DD-r²SCAN": 1.32, "HISS": 1.44, "r²SCAN": 0.54}, {"member": "(+1/0)", "HSE06": 2.03, "DD-r²SCAN": 2.29, "HISS": 2.43, "r²SCAN": 1.5}], "agreement": {"margin": 0.03, "all methods": {"on_each_member's_sign": {"disagree": 0}, "on_each_pair's_order": {"disagree": 0}}, "DD-r²SCAN against HSE06": {"on_each_member's_sign": {"disagree": 0}, "on_each_pair's_order": {"disagree": 0}, "mean_difference": 0.26, "mean_absolute_difference_as_percent_of_the_mean_size": 16.8, "mean_absolute_difference_in_changes_between_members_as_percent_of_their_mean_size": 0.0}, "HISS against HSE06": {"on_each_member's_sign": {"disagree": 0}, "on_each_pair's_order": {"disagree": 0}, "mean_difference": 0.39, "mean_absolute_difference_as_percent_of_the_mean_size": 25.2, "mean_absolute_difference_in_changes_between_members_as_percent_of_their_mean_size": 2.1}, "r²SCAN against HSE06": {"on_each_member's_sign": {"disagree": 0}, "on_each_pair's_order": {"disagree": 0}, "mean_difference": -0.525, "mean_absolute_difference_as_percent_of_the_mean_size": 34.0}}}, {"quantity": "the mean of the two charges' relaxation energies, in eV", "methods_and_checks": ["DFT, in supercells of 120 to 224 sites, with the screened hybrid HSE06, r²SCAN with 1/ε∞ of exact exchange (DD-r²SCAN), the middle-range hybrid HISS and plain r²SCAN. Each has its own band edges and its own curves, along the line between the two charges' minima. A small v is a vacancy. These missed their lab check: 20 in HSE06, mostly in GaN, were too large by 0.17 eV on average (53% of their mean), as an offset and not a factor, though changes within a host were good to 28%."], "members": [{"member": "(+2/+1)", "note": "Its own record has further notes.", "HSE06": 1.03, "DD-r²SCAN": 1.07, "HISS": 1.15, "r²SCAN": 0.92}, {"member": "(+1/0)", "HSE06": 0.73, "DD-r²SCAN": 0.75, "HISS": 0.79, "r²SCAN": 0.68}], "agreement": {"margin": 0.03, "all methods": {"on_each_member's_sign": {"disagree": 0}, "on_each_pair's_order": {"disagree": 0}}, "DD-r²SCAN against HSE06": {"on_each_member's_sign": {"disagree": 0}, "on_each_pair's_order": {"disagree": 0}, "mean_difference": 0.03, "mean_absolute_difference_as_percent_of_the_mean_size": 3.4, "mean_absolute_difference_in_changes_between_members_as_percent_of_their_mean_size": 6.7}, "HISS against HSE06": {"on_each_member's_sign": {"disagree": 0}, "on_each_pair's_order": {"disagree": 0}, "mean_difference": 0.09, "mean_absolute_difference_as_percent_of_the_mean_size": 10.2, "mean_absolute_difference_in_changes_between_members_as_percent_of_their_mean_size": 20.0}, "r²SCAN against HSE06": {"on_each_member's_sign": {"disagree": 0}, "on_each_pair's_order": {"disagree": 0}, "mean_difference": -0.08, "mean_absolute_difference_as_percent_of_the_mean_size": 9.1, "mean_absolute_difference_in_changes_between_members_as_percent_of_their_mean_size": 20.0}}}, {"quantity": "the classical barrier to capturing an electron, in eV, where the level is in the gap and the curves give one under 2.5", "methods_and_checks": ["DFT, in supercells of 120 to 224 sites, with the screened hybrid HSE06, r²SCAN with 1/ε∞ of exact exchange (DD-r²SCAN), the middle-range hybrid HISS and plain r²SCAN. Each has its own band edges and its own curves, along the line between the two charges' minima. A small v is a vacancy. These missed their lab check: half of 16 in HSE06 were 0.12 to 2.3 eV where the measured activation energy is under 0.09, so a high one doesn't show that the real capture is slow."], "members": [{"member": "(+2/+1)", "note": "Its own record has further notes. r²SCAN's rests on an extended curve."}, {"member": "(+1/0)", "HSE06": 0.07, "r²SCAN": 0.01}]}, {"quantity": "the classical barrier to capturing a hole, in eV, where the level is in the gap and the curves give one under 2.5", "methods_and_checks": ["DFT, in supercells of 120 to 224 sites, with the screened hybrid HSE06, r²SCAN with 1/ε∞ of exact exchange (DD-r²SCAN), the middle-range hybrid HISS and plain r²SCAN. Each has its own band edges and its own curves, along the line between the two charges' minima. A small v is a vacancy. These missed their lab check: half of 16 in HSE06 were 0.12 to 2.3 eV where the measured activation energy is under 0.09, so a high one doesn't show that the real capture is slow."], "members": [{"member": "(+2/+1)", "note": "Its own record has further notes.", "HSE06": 0.0, "DD-r²SCAN": 0.02, "HISS": 0.02, "r²SCAN": 0.04}, {"member": "(+1/0)", "note": "r²SCAN's rests on an extended curve."}]}]}